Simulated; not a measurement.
{"formula": "MnUTe3", "space_group": "Cmcm", "property": "magnetic ground state among collinear orders", "method": {"name": "r²SCAN+rVV10", "program": "dft", "known_error": "On compounds of Ce, Yb and the actinides in our tests, it told rightly whether a magnet has a net moment or is an antiferromagnet in 29 of 41, and gave moments to 30 of 43 that have no magnetic order. Its competing phases and elements may have used any of our builds. Put on one zero, their energies agreed within 0.13 meV per atom in nine of ten, but about one magnetic run in fifty ended in another state."}, "notes": ["The moments are spins alone, and a site's is that within a sphere whose radius is about 0.4 of its atom's shortest bond.", "A label such as Te1 counts that element's sites, in the structure's order.", "The values with spin–orbit coupling rest on a further run, with no atom moved and the spins started along c. All the others leave it out. A small change in an actinide's spin doesn't show that the coupling matters little.", "The polarisation is averaged over about 0.1 eV.", "Moments that are too large can reverse the polarisation's sign, as they do in iron.", "A partly filled 5f shell has several states in r²SCAN, and a calculation can end in one that is up to 0.1 eV per atom above the lowest, with another gap and another ranking of the magnetic orders. In our tests, r²SCAN's volumes for metals with moments on uranium ran from 4% too small to 7% too large.", "The moments on uranium are the spins alone, without the orbital moment, which opposes the spin and is usually as large or larger. The real moments on uranium, and their order, may be quite different, and in many such metals they vanish.", "The fillings of the 5f orbitals in these states weren't compared, so some of the difference between them may not be a coupling of the spins.", "In our tests, without rVV10, r²SCAN made most magnetic metals' net moments too large, a few by over half. A weak moment can be several times too large, and even a large one may not be real."], "caution": "Some of these results are doubtful; see the notes after them.", "values": {"magnetic_order": "ferromagnetic", "kind_of_order_is_decided_in_this_method": true, "net_moment_μB_per_formula_unit": 7.02, "magnetisation_T": 0.58, "site_moments_μB": {"Mn": 4.28, "U": 2.47, "Te1": -0.07, "Te2": -0.07}, "spin_polarisation_at_fermi_level_percent": 94, "with_spin_orbit": {"sizes_of_spin_moments_μB": {"Mn": 4.28, "U": 2.37}, "net_spin_moment_μB_per_formula_unit": 6.93}, "without_it_on_the_same_k_points": {"sizes_of_spin_moments_μB": {"Mn": 4.28, "U": 2.47}, "net_spin_moment_μB_per_formula_unit": 7.01}, "list_of_orders": [{"order": "parallel spins", "energy_meV_per_magnetic_atom": 0}, {"order": "spins opposed in 1/4 of the Mn–U pairs at 4.14 Å, none of the Mn–Mn pairs at 4.16 Å, 1/4 of the Mn–U pairs at 4.73 Å, half of the Mn–Mn pairs at 5.06 Å, half of the U–U pairs at 5.48 Å and 1/4 of the Mn–U pairs at 5.87 Å", "energy_meV_per_magnetic_atom": 22}, {"order": "spins opposed in half of the Mn–U pairs at 4.14 Å, none of the Mn–Mn pairs at 4.16 Å, half of the Mn–U pairs at 4.73 Å, all of the Mn–Mn pairs at 5.06 Å, all of the U–U pairs at 5.48 Å and half of the Mn–U pairs at 5.87 Å", "energy_meV_per_magnetic_atom": 32}, {"order": "spins opposed in none of the Mn–U pairs at 4.14 Å, all of the Mn–Mn pairs at 4.16 Å, half of the Mn–U pairs at 4.73 Å, none of the Mn–Mn pairs at 5.06 Å, half of the U–U pairs at 5.48 Å and all of the Mn–U pairs at 5.87 Å", "energy_meV_per_magnetic_atom": 48}, {"order": "Mn opposed to U (spins opposed in all of the Mn–U pairs at 4.14 Å, none of the Mn–Mn pairs at 4.16 Å, all of the Mn–U pairs at 4.73 Å, none of the Mn–Mn pairs at 5.06 Å, none of the U–U pairs at 5.48 Å and all of the Mn–U pairs at 5.87 Å)", "energy_meV_per_magnetic_atom": 93}]}, "structure": {"cell": {"a": 4.159, "b": 13.37, "c": 10.127}, "sites": [["Mn", "4a", 0, 0, 0], ["U", "4c", 0, 0.2452, 0.25], ["Te", "4c", 0, 0.9183, 0.25], ["Te", "8f", 0, 0.3559, 0.554]], "relaxed_in": "r²SCAN+rVV10", "starting_structure": "a guess, made by putting other elements into another crystal's structure, and relaxing or resizing it with learned potentials"}, "ground_state": {"method": "r²SCAN+rVV10", "program": "dft", "energy_above_hull_meV_per_atom": 24}, "notes_on_the_results": {"notes": ["By their coarse meshes of k-points, the list's energies can be several meV off.", "The pairs that Te bridges at over 140° are Mn–Te–U at 5.87 Å (151°).", "This is the lowest state found from ten collinear starts. The list's distances and energies, per Mn or U atom, are from rougher runs with fewer k-points, on the structure relaxed from parallel spins. With the two compared states relaxed and with the full k-points, the best other state of short period (spins opposed in half of the Mn–U pairs at 4.14 Å, none of Mn–Mn at 4.16 Å, half of Mn–U at 4.73 Å, all of Mn–Mn at 5.06 Å, all of U–U at 5.48 Å and half of Mn–U at 5.87 Å) lies 29 meV per Mn or U atom higher. An order that turns over less often, as with two layers up and two down, or unevenly, as with one spin in four, lies closer to parallel spins, at +19.5 meV per Mn or U atom with the full k-points, but isn't counted as the best other state. The list leaves out further states, from +32 up.", "It isn't a half-metal: the minority spin has a gap of 0.15 eV, but the Fermi level lies 0.24 eV below it. DFT can miss strong correlation in the 5f bands of uranium, so the real states at the Fermi level may be quite different."]}}